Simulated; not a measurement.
{"formula": "Ca4MgNi3Si8O24", "space_group": "C2", "property": "band gap and magnetic moments under pressure", "method": {"name": "r²SCAN+U (U = 2.4 eV on Ni), from cells of slightly less and more volume with the shape and atoms relaxed, at 0 K", "program": "dft", "known_error": "In our tests of r²SCAN on nine mostly stiff crystals without moments, the gap's dE/d ln V was on average 1.0 eV from the measured one and its dE/dP 7 meV per GPa, though a soft crystal's error per GPa can be many times that, and those tests say nothing of a magnet's slopes."}, "notes": ["The remaining notes are on the crystal's structure and ground state.", "In our tests on oxides of divalent Mn or Ni, the gap in r²SCAN with a U was mostly too narrow, by up to 1.8 eV.", "r²SCAN+U can choose the wrong magnetic order, or give one to a crystal that really has none."], "caution": "Some of these results are doubtful; see the notes after them.", "values": {"gap_slope_with_pressure_meV_per_GPa": null, "gap_slope_with_log_volume_eV": null, "least_direct_gap_slope_with_log_volume_eV": null, "log_moment_slope_with_log_volume": -0.01, "hydrostatic_bulk_modulus_GPa": 119}, "structure": {"cell": {"a": 9.764, "b": 8.893, "c": 10.487, "beta": 105.93}, "sites": [["Ca", "2a", 0, 0.0013, 0], ["Ca", "2b", 0, 0.0004, 0.5], ["Ca", "4c", 0.001, 0.4039, 0.7484], ["Mg", "2a", 0, 0.6121, 0], ["Ni", "2b", 0, 0.6123, 0.5], ["Ni", "4c", 0.0001, 0.7937, 0.7501], ["Si", "4c", 0.2133, 0.1093, 0.7604], ["Si", "4c", 0.2129, 0.11, 0.2606], ["Si", "4c", 0.2131, 0.2958, 0.5109], ["Si", "4c", 0.2128, 0.2965, 0.0103], ["O", "4c", 0.1161, 0.616, 0.6965], ["O", "4c", 0.1159, 0.7897, 0.4464], ["O", "4c", 0.1163, 0.7901, 0.9469], ["O", "4c", 0.1159, 0.6149, 0.1962], ["O", "4c", 0.138, 0.4536, 0.9648], ["O", "4c", 0.1397, 0.4539, 0.4654], ["O", "4c", 0.1397, 0.9518, 0.215], ["O", "4c", 0.1394, 0.9516, 0.7145], ["O", "4c", 0.1487, 0.1846, 0.3779], ["O", "4c", 0.1489, 0.1843, 0.8776], ["O", "4c", 0.1489, 0.2211, 0.1277], ["O", "4c", 0.1487, 0.2211, 0.6279]], "relaxed_in": "r²SCAN+U (U = 2.4 eV on Ni)", "starting_structure": "a calculated one from the Materials Project"}, "ground_state": {"method": "r²SCAN+U", "program": "dft", "energy_above_hull_meV_per_atom": 0, "band_gap_eV": 4.76, "magnetic_order": "antiferromagnetic"}, "notes_on_the_results": {"notes": ["With 2% less and more volume (steps of 0.02 in ln V), and the shape and atoms relaxed, in the same magnetic order, the pressure changes by +2.52 and −2.23 GPa, which is a bulk modulus of 119 GPa. Each 1% of volume changes a by 0.33%, b by 0.41% and c by 0.35%, and the angles too.", "The r²SCAN+U gap changes by +48 meV when squeezed and by −60 meV when stretched. Those make no single slope. The squeezed side alone gives a dE/d ln V of −2.41 eV and the stretched side −3.01, and neither counts as a result.", "The least direct gap is given no slope, since the cell folds the bands of a smaller one.", "The integral of the spin density's size, which is 0.15 μB per atom, changes by +0.01% when squeezed and by −0.01% when stretched, so d ln m/d ln V is −0.01."]}, "run_times": {"this_property": ["r²SCAN+U relaxation in a fixed cell, 7 runs (80 atoms, 54 k-points, spin-polarised): from 3.4 min (3 steps) to 8.6 min (5 steps) on 16 vCPUs (Intel Xeon), summing to 44 min.", "r²SCAN+U single point with band energies, 3 runs (80 atoms, 54 k-points, bands at 35 k-points, spin-polarised): 4.7 to 5.9 min each on 16 vCPUs (Intel Xeon), summing to 16 min.", "Together these used 16 vCPU-hours."]}}